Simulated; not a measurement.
{"material": "amorphous C₃₅H₃₄Si₃₁ at 1.958 g/cm³", "nominal_atomic_percent": {"C": 35.0, "H": 34.0, "Si": 31.0}, "how_its_cells_were_made": "Learned potentials (NEPs) cooled 6 melts of about 130 atoms (starting temperature 3400 to 3800 K) at 7.4 to 33 K/ps, at the stated density. Of several coolings of each, the amorphous one of lowest energy was annealed by the learned potential PET-MAD. The amorphous ones were 3 from the NEP fitted to PBEsol. VASP, in r²SCAN+rVV10 without spin, then relaxed each glass's atoms at 0 K. Springs hindered gas molecules from forming while it was hot. The density is an input. So fast a quench leaves far more dangling bonds than a real film has, and the composition may really crystallise or unmix.", "cell": "Number 2 of 3. One cell's values scatter about the glass's.", "atoms_in_the_cell": {"C": 45, "H": 44, "Si": 40}, "structure": {"method": "A learned potential's quench, last relaxed in r²SCAN+rVV10 by our DFT code.", "cubic_cell_side_angstrom": 11.315, "positions_angstrom": {"C": [[3.57, 8.34, 2.79], [6.14, 9.23, 4.4], [1.14, 9.08, 7.95], [4.86, 10.65, 1.92], [1.46, 6.83, 10.25], [5.18, 1.26, 6.42], [9.04, 9.19, 0.13], [8.95, 5.41, 8.8], [3.11, 10.86, 4.75], [7.16, 8.1, 9.71], [10.55, 4.88, 2.82], [0.27, 0.8, 7.94], [1.43, 8.95, 6.42], [6.9, 0.96, 3.75], [8.58, 9.56, 3.11], [1.54, 6.45, 4.5], [9.52, 2.25, 4.43], [10.15, 1.85, 10.45], [8.97, 6.43, 0.63], [1.71, 10.26, 10.48], [2.91, 11.19, 10.63], [4.18, 8.25, 10.98], [7.67, 3.87, 2.34], [8.03, 0.74, 1.26], [11.28, 8.01, 2.3], [8.6, 2.39, 7.59], [5.43, 2.31, 1.43], [0.27, 6.45, 7.47], [7.38, 6.96, 6.56], [0.42, 0.67, 6.39], [11.21, 10.61, 4.13], [5.92, 0.71, 7.58], [9.38, 8.56, 8.2], [6.42, 7.9, 1.51], [4.19, 2.01, 0.6], [8.46, 0.09, 9.23], [7.86, 6.4, 3.64], [11.21, 7.18, 10.33], [2.1, 6.18, 1.87], [4.69, 5.36, 3.87], [7.35, 2.89, 10.45], [6.79, 3.64, 5.21], [9.58, 4.83, 5.77], [8.65, 10.89, 6.02], [10.09, 7.98, 5.26]], "H": [[1.44, 4.23, 0.04], [2.25, 0.39, 1.89], [0.93, 1.58, 6.04], [6.1, 9.3, 7.13], [5.77, 1.31, 8.5], [10.51, 2.83, 10.74], [3.44, 2.8, 0.66], [4.45, 1.92, 10.85], [1.02, 10.46, 11.31], [5.08, 2.75, 2.37], [6.78, 6.04, 6.54], [3.7, 11.1, 5.66], [4.8, 7.47, 8.48], [10.43, 10.92, 1.58], [4.74, 7.6, 6.1], [3.75, 10.9, 9.99], [4.56, 2.36, 4.16], [5.93, 4.86, 0.44], [11.02, 3.83, 7.91], [4.72, 5.55, 4.96], [3.09, 0.52, 4.24], [4.16, 1.58, 6.64], [5.58, 11.02, 7.88], [10.91, 4.21, 2.02], [6.06, 6.86, 1.55], [4.2, 4.38, 3.81], [6.38, 2.51, 10.08], [4.25, 7.17, 11.19], [6.23, 4.05, 6.06], [0.65, 3.58, 4.82], [5.1, 9.79, 9.0], [0.25, 11.06, 3.2], [2.07, 8.76, 8.44], [6.56, 4.2, 8.22], [10.84, 1.09, 10.85], [3.04, 6.55, 7.87], [10.64, 4.54, 10.84], [0.93, 1.61, 8.31], [10.68, 10.21, 9.59], [1.64, 5.43, 4.9], [2.49, 8.7, 6.33], [1.95, 4.57, 8.69], [2.62, 0.87, 10.27], [3.54, 5.24, 10.99]], "Si": [[7.73, 7.81, 0.18], [4.34, 9.83, 3.67], [9.01, 10.47, 1.5], [2.31, 8.46, 10.87], [3.24, 6.56, 3.34], [0.54, 6.25, 2.89], [0.57, 7.38, 5.84], [8.59, 9.56, 9.63], [1.89, 8.12, 1.8], [6.06, 8.3, 6.04], [5.33, 8.42, 9.5], [5.8, 1.98, 4.92], [1.31, 10.53, 5.39], [3.49, 0.32, 1.04], [10.21, 0.56, 5.2], [7.24, 8.18, 3.16], [7.76, 0.62, 7.56], [8.77, 6.5, 5.28], [10.32, 7.86, 0.61], [1.79, 6.05, 8.51], [8.82, 5.43, 2.25], [8.52, 3.23, 5.84], [9.88, 5.74, 10.44], [10.31, 9.02, 3.65], [0.67, 10.54, 8.95], [6.64, 3.58, 0.78], [10.33, 5.08, 7.47], [7.54, 10.6, 4.39], [8.38, 1.35, 10.8], [8.08, 7.12, 8.33], [4.81, 8.83, 1.34], [9.37, 9.21, 6.5], [2.15, 5.53, 0.16], [11.08, 7.89, 8.57], [6.25, 0.68, 2.0], [6.64, 4.86, 3.73], [7.85, 3.76, 8.81], [9.91, 1.37, 8.66], [10.56, 3.88, 4.42], [8.24, 2.07, 2.97]]}}, "density": {"method": "It's an input.", "g_per_cm3": 1.96}, "pressure": {"method": "The static pressure at that density, in r²SCAN+rVV10 by our DFT code.", "known_error": "It was within 1.5 GPa of VASP's in 19 films. It depends on the quench, and isn't a prediction of a deposited film's stress.", "gpa": -5.3}, "thermal_conductivity": {"method": "Calculated by the harmonic theory of Allen and Feldman, in r²SCAN+rVV10 without spin, by our plane-wave PAW DFT code. That relaxed the cell's atoms again at its volume, to 0.003 eV/Å, and found its force constants by perturbation theory, at 500 eV and the k-point (¼, ¼, ¼). They were interpolated to 4×4×4 wavevectors. The long-ranged forces of the Born charges are left out in this cell, where the filled and empty levels at that k-point, which may be a defect's, lie within 0.5 eV, and the levels there are smeared by 0.05 eV. A mode's diffusivity sums its couplings to the others by the heat flux, and we gave that sum's delta function a Gaussian's standard deviation of 1.7 meV, which is four spacings of the lower half of the modes. The modes have Bose–Einstein statistics, and the structure is frozen at every temperature. Anharmonicity, the long free paths of sound waves, any electrons' heat and a film's interfaces are left out.", "known_error": "It failed its check, and can read far too low. For 17 films of silicon nitride, silicon and carbon at room temperature, it gave a median 0.7 of the measured value, and 0.4 to 1.0 for eight in ten. It told them apart no better than one constant does. Hydrogenated silicon came out at a third of the measured value, and a bulk diamond-like carbon at under a tenth. Three carbon films read 0.8 to 1.5 at room temperature, and 0.4 to 0.9 at 100 K.", "cautions": ["Some of these results are doubtful; see the notes after them."], "at_300_k_w_per_m_k": 0.769, "along_x_y_and_z_at_300_k_w_per_m_k": [0.642, 0.68, 0.987], "by_temperature_w_per_m_k": {"100 K": 0.332, "150 K": 0.5, "200 K": 0.62, "250 K": 0.707, "300 K": 0.769, "400 K": 0.85, "500 K": 0.895, "600 K": 0.924}, "notes_on_the_results": {"cautions": ["In this cell, halving or doubling the Gaussian changes the value at 100 K by 13%."]}}, "notes_on_the_results": {"remarks": ["3 of the 6 melts ended with crystallites or stacked layers, and are left out."]}, "run_times": ["r²SCAN+rVV10 relaxation, perturbation theory and Allen–Feldman sums in our DFT code (129 atoms): 1,061 s on 16 vCPUs (AMD EPYC)."]}